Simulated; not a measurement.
{"material": "SrAg2Si2", "structure_type": "space group I4/mmm", "space_group": "I4/mmm (139)", "method": "Plane-wave PAW DFT, on a perfect, fully ordered crystal. r²SCAN, PBEsol and RPBE each relaxed it at 0 K within its space group, and searched its primitive cell for a lower electronic or magnetic state. Each keeps its own lattice. The main method is r²SCAN, whose lattice and moments any further method takes, with no such search. Spin–orbit coupling is left out unless it's named. Each film or square line is a flawless single crystal at 295 K, with the bulk's bands, and with walls that are assumed to scatter every electron diffusely. Grain boundaries, liners, surface states and confinement are left out, so the narrowest widths only show that model's limit. It's solved in the relaxation-time approximation, in which each state takes the transport time of the nearest patch of the Fermi surface in the bulk's full Boltzmann solution for scattering by phonons. A mean is over 192 evenly spread orientations, as for long grains in series.", "lab_check": "This model passed its lab check on elemental metals' films. With diffuse faces the main method differed from 16 measured rises in resistivity of thin single-crystal films, of 6 elemental metals and nearly all from one laboratory, by 39% on average (12 too low), where our limit for passing is 50%, and gave about half of the one magnet's. It differed from 12 less certain values by a factor of 1.5 on average. An earlier study of this model missed a stricter limit on more films. Lines are unchecked. No compound has a firm check.", "conventional_cell_by_method": {"r²SCAN": {"a_A": 4.3863, "c_A": 10.4971}, "PBEsol": {"a_A": 4.3354, "c_A": 10.3898}, "RPBE": {"a_A": 4.4664, "c_A": 10.6416}}, "primitive_cell_in_r²SCAN": {"vectors_A": [[-2.1931, 2.1931, 5.2485], [2.1931, -2.1931, 5.2485], [2.1931, 2.1931, -5.2485]], "fractional_sites": [["Sr", 0.0, 0.0, 0.0], ["Ag", 0.75, 0.25, 0.5], ["Ag", 0.25, 0.75, 0.5], ["Si", 0.3891, 0.3891, 0.0], ["Si", 0.6109, 0.6109, 0.0]]}, "largest_difference_from_a_fuller_solution_on_the_Cartesian_axes_at_5_to_20_nm_percent": {"r²SCAN": 1.7, "PBEsol": 1.6, "RPBE": 2.0, "r²SCAN with spin–orbit coupling": 1.7}, "widths_nm": [2, 3, 4, 5, 7, 10, 15, 20, 30, 50], "mean_resistivity_uohm_cm": {"r²SCAN": {"bulk": 10.4, "film": [42.4, 33.0, 27.9, 24.8, 20.9, 17.9, 15.4, 14.1, 12.8, 11.8], "line": [85.9, 61.2, 48.6, 41.1, 32.3, 25.7, 20.4, 17.8, 15.2, 13.1]}, "PBEsol": {"bulk": 9.48, "film": [40.3, 31.3, 26.4, 23.4, 19.7, 16.8, 14.4, 13.1, 11.8, 10.8], "line": [82.9, 58.9, 46.7, 39.3, 30.8, 24.4, 19.3, 16.7, 14.2, 12.2]}, "RPBE": {"bulk": 11.7, "film": [45.2, 35.3, 30.0, 26.7, 22.7, 19.5, 16.9, 15.5, 14.2, 13.1], "line": [90.0, 64.4, 51.4, 43.5, 34.4, 27.5, 22.1, 19.3, 16.6, 14.5]}, "r²SCAN with spin–orbit coupling": {"bulk": 10.5, "film": [42.4, 33.0, 28.0, 24.8, 21.0, 18.0, 15.5, 14.2, 12.9, 11.8], "line": [85.8, 61.1, 48.6, 41.1, 32.3, 25.7, 20.5, 17.8, 15.2, 13.2]}}, "least_and_most_of_the_orientations_tried_in_r²SCAN_uohm_cm": {"film": {"5 nm": [17.5, 29.9], "10 nm": [12.8, 20.8], "20 nm": [10.2, 16.2]}, "line": {"5 nm": [30.4, 48.3], "10 nm": [18.9, 29.8], "20 nm": [13.0, 20.5]}}, "by_top_face_in_r²SCAN_uohm_cm": {"(001), with the current along [100]": {"film": {"5 nm": 25.9, "10 nm": 19.6, "20 nm": 15.9}, "line": {"5 nm": 48.0, "10 nm": 29.6, "20 nm": 20.3}}, "(001), with the current at right angles to [100]": {"film": {"5 nm": 25.9, "10 nm": 19.6, "20 nm": 15.9}, "line": {"5 nm": 48.0, "10 nm": 29.7, "20 nm": 20.3}}, "(100), with the current along [010]": {"film": {"5 nm": 27.5, "10 nm": 19.9, "20 nm": 15.7}, "line": {"5 nm": 48.0, "10 nm": 29.7, "20 nm": 20.4}}, "(100), with the current at right angles to [010]": {"film": {"5 nm": 17.5, "10 nm": 12.8, "20 nm": 10.2}, "line": {"5 nm": 30.6, "10 nm": 18.9, "20 nm": 13.0}}, "(110), with the current along [1-11]": {"film": {"5 nm": 20.9, "10 nm": 15.0, "20 nm": 11.8}, "line": {"5 nm": 32.8, "10 nm": 20.8, "20 nm": 14.6}}, "(110), with the current at right angles to [1-11]": {"film": {"5 nm": 25.1, "10 nm": 18.1, "20 nm": 14.3}, "line": {"5 nm": 45.0, "10 nm": 27.5, "20 nm": 18.7}}, "(101), with the current along [010]": {"film": {"5 nm": 29.2, "10 nm": 20.6, "20 nm": 16.0}, "line": {"5 nm": 48.2, "10 nm": 29.8, "20 nm": 20.5}}, "(101), with the current at right angles to [010]": {"film": {"5 nm": 18.8, "10 nm": 13.8, "20 nm": 11.0}, "line": {"5 nm": 30.4, "10 nm": 19.4, "20 nm": 13.7}}, "(111), with the current along [1-10]": {"film": {"5 nm": 27.4, "10 nm": 19.8, "20 nm": 15.6}, "line": {"5 nm": 45.0, "10 nm": 28.4, "20 nm": 19.9}}, "(111), with the current at right angles to [1-10]": {"film": {"5 nm": 17.9, "10 nm": 13.2, "20 nm": 10.6}, "line": {"5 nm": 30.9, "10 nm": 19.3, "20 nm": 13.4}}}, "mean_resistivity_of_a_10_nm_line": {"range_across_methods_as_percent_of_their_mean": 12.0, "over_copper's_in_the_same_functional": {"r²SCAN": 3.16, "PBEsol": 3.04, "RPBE": 3.17, "r²SCAN with spin–orbit coupling": 3.16}}, "mean_resistivity_of_a_5_nm_line": {"range_across_methods_as_percent_of_their_mean": 10.0, "over_copper's_in_the_same_functional": {"r²SCAN": 2.83, "PBEsol": 2.74, "RPBE": 2.82, "r²SCAN with spin–orbit coupling": 2.83}}, "run_times": ["r²SCAN relaxation of the crystal, with a search for lower electronic states, in the DFT code (5 atoms): 353 s on 32 vCPUs (Intel Xeon).", "PBEsol relaxation of the crystal, with a search for lower electronic states, in the DFT code (5 atoms): 108 s on 32 vCPUs (AMD EPYC).", "RPBE relaxation of the crystal, with a search for lower electronic states, in the DFT code (5 atoms): 124 s on 32 vCPUs (AMD EPYC).", "r²SCAN phonons and phonon-limited resistivity, in the DFT code (5 atoms): 146 s on one H100.", "PBEsol phonons and phonon-limited resistivity, in the DFT code (5 atoms): 817 s on 32 vCPUs (AMD EPYC 9755).", "RPBE phonons and phonon-limited resistivity, in the DFT code (5 atoms): 73 s on one H100.", "r²SCAN with spin–orbit coupling phonons and phonon-limited resistivity, in the DFT code (5 atoms): 525 s on one H100."]}